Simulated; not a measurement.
{"formula": "K2PbCl2F2", "space_group": "I4/mmm", "property": "refractive index and optical absorption", "method": {"name": "r²SCAN with spin–orbit coupling, by independent particles, with the shift that would give HSE06's gap without the coupling, and without excitons, local fields or phonons", "program": "dft", "known_error": "In our tests it missed 15 measured gaps of compounds of Tl, Pb or Bi by 0.4 eV on average, mostly too low, and eight refractive indices were 4% too high."}, "notes": ["Each transition is smeared by 0.1 eV, which limits how well an onset is placed.", "In our tests on five halides of Tl or Pb, HSE06's gap with the coupling was 0.4 to 1.0 eV narrower than the measured one.", "The remaining notes are on the crystal's structure and ground state.", "Without spin–orbit coupling, the gap in r²SCAN+rVV10 of a halide of Tl or Pb is typically about 10% too narrow.", "With spin–orbit coupling a gap in r²SCAN+rVV10 is usually too narrow, so it needn't be nearer the real one than the gap without."], "values": {"refractive_index_at_long_wavelengths": 1.7, "electronic_permittivity": 2.88, "refractive_index_at_589_nm": 1.74, "refractive_index_at_589_nm_by_polarisation": {"across c": 1.7, "along c": 1.82}, "birefringence_at_long_wavelengths": 0.109, "birefringence_at_589_nm": 0.118, "abbe_number": 19, "onset_of_direct_absorption_at_1_per_μm_eV": 3.45, "onset_above_band_gap_eV": 0.0, "onset_of_direct_absorption_at_10_per_μm_eV": 4.71, "direct_absorption_at_589_nm_per_μm": 0, "efficiency_of_an_ideal_solar_cell_0.5_μm_thick_by_direct_absorption_percent": 1.5}, "structure": {"cell": {"a": 4.716, "c": 16.281}, "sites": [["K", "4e", 0, 0, 0.3646], ["Pb", "2a", 0, 0, 0], ["Cl", "4e", 0, 0, 0.1758], ["F", "4c", 0, 0.5, 0]], "relaxed_in": "r²SCAN+rVV10", "starting_structure": "a calculated one from the Alexandria database"}, "ground_state": {"method": "r²SCAN+rVV10", "program": "dft", "energy_above_hull_meV_per_atom": 91, "magnetic_order": "none"}, "notes_on_the_results": {"notes": ["Every transition is moved up by 0.61 eV, which without the coupling would make the least direct gap 4.37 eV, as in HSE06. The coupling narrows r²SCAN's least direct gap by 0.92 eV, to 2.84 eV, which the shift makes 3.45 eV. It narrows r²SCAN's band gap by 0.92 eV, and the same change turns the 4.37 eV in HSE06 into 3.45 eV.", "The polarisations' onsets lie close together: their spread, from where one reaches 1 per μm to where all do, is 0.04 eV.", "Up to 10 eV, the mean ε₂, smoothed by 0.1 eV, has peaks of 1.6 at 5.0 eV, 2.8 at 6.2 eV and 2.8 at 9.6 eV.", "Without the coupling, by the same functional and shift, absorption would reach 1 per μm at 4.37 eV, which is at its band gap of 4.37 eV; the spread between polarisations would be 0.71 eV; the index at 589 nm would be 1.71; the Abbe number would be 26.3; a film's efficiency would be 0.0%."]}, "run_times": {"this_property": ["r²SCAN single point, 2 runs (7 atoms): 10 s (75 k-points) and 16 s (243 k-points) on 4 vCPUs (Intel Xeon).", "r²SCAN single point with band energies, 2 runs (7 atoms, 75 k-points): 11 s (bands at 40 k-points) and 11 s (bands at 8 k-points) on 4 vCPUs (Intel Xeon).", "HSE06 single point with band energies (7 atoms, 32 k-points, bands at 2 k-points): 9 s on 16 vCPUs (Intel Xeon).", "r²SCAN+SOC single point with band energies (7 atoms, 75 k-points, with a search for the band edges over many further k-points): 16 s on 16 vCPUs (Intel Xeon).", "r²SCAN+SOC single point with independent-particle optics (7 atoms, 147 k-points, 18,375-point k-mesh for the optics, 128 bands): 14 min on 16 vCPUs (Intel Xeon).", "r²SCAN single point with independent-particle optics (7 atoms, 147 k-points, 18,375-point k-mesh for the optics, 64 bands): 70 s on 16 vCPUs (Intel Xeon).", "r²SCAN single point with independent-particle optics (7 atoms, 100 k-points, 50-point k-mesh for the optics, 64 bands, k·p interpolation between the k-points): 39 s on 4 vCPUs (Intel Xeon).", "Together these used 4.3 vCPU-hours."]}}